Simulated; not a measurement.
{"formula": "NiSb2", "space_group": "Pnnm", "property": "shifts of the vibrations at Γ with pressure", "method": {"name": "harmonic modes at Γ, from force constants by perturbation theory in r²SCAN, in cells with 2% less and more volume, with the shape and atoms relaxed", "program": "The DFT code, with our own scripts for the modes and their slopes", "known_error": "In our only test on a metal, Sb, the slope was nearly twice the measured one, while in 14 insulators without moments, half of 62 measured slopes, all under 10 cm⁻¹ per GPa, were met within 0.4."}, "notes": ["A Grüneisen parameter is −d ln ν/d ln V, and a slope is that times the frequency over the bulk modulus, both at zero pressure and 0 K.", "In our tests, two codes' Grüneisen parameters differed by up to 0.15 for lines above 170 cm⁻¹, and mostly by up to 0.4 for those from 90 to 150, and none under 90 was compared. For a line near 90 cm⁻¹ that pressure softens fast, they were −5.9 and −4.4.", "In our tests on 20 non-magnetic metals in r²SCAN, 1.5 times the k-points along each axis changed the highest line's Grüneisen parameter by 3% or less in 18, and by 10 and 14% in the other two.", "The k-points can move a metal's low modes far: in our tests a denser mesh raised one by half in one metal, and made a large imaginary one real in another.", "The values leave out spin–orbit coupling."], "caution": "Some of these results are doubtful; see the notes after them.", "structure": {"cell": {"a": 5.164, "b": 6.31, "c": 3.891}, "sites": [["Ni", "2a", 0, 0, 0], ["Sb", "4g", 0.2209, 0.3598, 0]], "relaxed_in": "r²SCAN", "starting_structure": "a measured one from the Crystallography Open Database"}, "values": {"highest_mode_slope_cm-1_per_GPa": 5.1, "highest_mode_gruneisen_parameter": 2.03, "least_gruneisen_parameter_of_modes_from_50_cm-1": 0.6, "modes": [{"frequency_cm-1": 88, "symmetry": "B2u", "allowed_in": "infrared", "gruneisen_parameter": 1.1, "slope_cm-1_per_GPa": 1.0, "kinetic_energy_and_motion": "Sb 90%"}, {"frequency_cm-1": 91, "symmetry": "Au", "allowed_in": "neither Raman nor infrared", "gruneisen_parameter": 0.6, "slope_cm-1_per_GPa": 0.6, "kinetic_energy_and_motion": "Sb 82%, Ni 18%"}, {"frequency_cm-1": 95, "symmetry": "B2g", "allowed_in": "Raman", "gruneisen_parameter": 1.9, "slope_cm-1_per_GPa": 1.9, "kinetic_energy_and_motion": "Sb 100%"}, {"frequency_cm-1": 113, "symmetry": "B3g", "allowed_in": "Raman", "gruneisen_parameter": 1.7, "slope_cm-1_per_GPa": 2.0, "kinetic_energy_and_motion": "Sb 100%"}, {"frequency_cm-1": 122, "symmetry": "B3u", "allowed_in": "infrared", "gruneisen_parameter": 0.8, "slope_cm-1_per_GPa": 1.0, "kinetic_energy_and_motion": "Sb 89%"}, {"frequency_cm-1": 137, "symmetry": "Ag", "allowed_in": "Raman", "gruneisen_parameter": 2.0, "slope_cm-1_per_GPa": 2.9, "kinetic_energy_and_motion": "Sb 100%"}, {"frequency_cm-1": 152, "symmetry": "Ag", "allowed_in": "Raman", "gruneisen_parameter": 1.6, "slope_cm-1_per_GPa": 2.5, "kinetic_energy_and_motion": "Sb 100%"}, {"frequency_cm-1": 161, "symmetry": "B1g", "allowed_in": "Raman", "gruneisen_parameter": 1.7, "slope_cm-1_per_GPa": 2.9, "kinetic_energy_and_motion": "Sb 100%"}, {"frequency_cm-1": 166, "symmetry": "B1g", "allowed_in": "Raman", "gruneisen_parameter": 2.3, "slope_cm-1_per_GPa": 4.0, "kinetic_energy_and_motion": "Sb 100%"}, {"frequency_cm-1": 205, "symmetry": "B2u", "allowed_in": "infrared", "gruneisen_parameter": 1.73, "slope_cm-1_per_GPa": 3.7, "kinetic_energy_and_motion": "Ni 96%; stretches Ni–Sb"}, {"frequency_cm-1": 206, "symmetry": "B3u", "allowed_in": "infrared", "gruneisen_parameter": 1.77, "slope_cm-1_per_GPa": 3.8, "kinetic_energy_and_motion": "Ni 86%; stretches Ni–Sb"}, {"frequency_cm-1": 216, "symmetry": "Au", "allowed_in": "neither Raman nor infrared", "gruneisen_parameter": 2.27, "slope_cm-1_per_GPa": 5.1, "kinetic_energy_and_motion": "Ni 82%, Sb 18%; stretches Ni–Sb"}, {"frequency_cm-1": 227, "symmetry": "B1u", "allowed_in": "infrared", "gruneisen_parameter": 1.86, "slope_cm-1_per_GPa": 4.4, "kinetic_energy_and_motion": "Ni 81%, Sb 19%; stretches Ni–Sb"}, {"frequency_cm-1": 232, "symmetry": "B3u", "allowed_in": "infrared", "gruneisen_parameter": 2.16, "slope_cm-1_per_GPa": 5.2, "kinetic_energy_and_motion": "Ni 84%, Sb 16%; stretches Ni–Sb"}, {"frequency_cm-1": 239, "symmetry": "B2u", "allowed_in": "infrared", "gruneisen_parameter": 2.03, "slope_cm-1_per_GPa": 5.1, "kinetic_energy_and_motion": "Ni 75%, Sb 25%; stretches Ni–Sb"}], "bulk_modulus_GPa": 96, "percent_change_of_axes_for_1_percent_of_volume": {"a": 0.38, "b": 0.29, "c": 0.33}}, "ground_state": {"method": "r²SCAN", "program": "dft", "energy_above_hull_meV_per_atom": 0, "magnetic_order": "none"}, "notes_on_the_results": {"notes": ["If it's really a metal, free electrons largely hide the infrared lines.", "A separate calculation of its harmonic spectrum, by frozen waves, found no imaginary mode at its own wavevectors."]}, "run_times": {"this_property": ["r²SCAN relaxation in a fixed cell, 8 runs (6 atoms, 704 k-points): from 9 s (1 step) to 16 s (4 steps) on 16 vCPUs (AMD EPYC), summing to 95 s.", "r²SCAN DFPT Γ-point phonons with their ground state, 3 runs (6 atoms, 704 k-points): 7.9 to 9.2 min each on 16 vCPUs (AMD EPYC), summing to 25 min.", "Together these used 7.1 vCPU-hours."]}}